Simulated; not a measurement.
{"material": "amorphous SiO₂/largely crystalline HfO₂ with an oxide layer of 50% Al and 50% W", "family": "dipole layers between amorphous silica and largely crystalline hafnia", "design": {"dopant": "Al", "codopant": "W", "share": 50}, "added_cations_1e14_per_cm2": {"Al": 3.63, "W": 3.63}, "method": "Learned potentials made this structure. NEP89 quenched the two films, and PET-MAD relaxed them, and then, with every mass set to 25 u, melted the middle of the stack at 5000 K, held it at 3200 K for 4.5 ps, cooled it to 1400 K in 9 ps and then to 100 K, and relaxed it. r²SCAN at 500 eV (PAW, Γ point, dipole correction) then relaxed it for up to 12 steps, towards 0.12 eV/Å. Atoms tagged 0 stayed where the potentials put them, and those tagged 2 moved as one body. The undoped stacks' and crystalline oxides' values were calculated beforehand in the DFT code, with the same PAW files. A threshold shift is the vacuum step of a blank, which is the same stack with a layer of HfO₂, less this stack's.", "check_against_measurements": "This method missed its check: for six elements, differences between mean shifts were 0.32 V off, where 0.25 was allowed and predicting no change gives 0.44. That supports a large change's direction, and not its size. The other quantities are unchecked. Measured with Al alone, in other stacks: +40 mV for each 10¹⁴/cm² (Suarez-Segovia et al., IEEE Electron Device Letters), and +0.12 V for 0.56 nm of its oxide (Zheng et al., IEEE Transactions on Electron Devices, 2022). No measured shift was compared for W.", "limits": "There is no silicon channel, gate metal or fixed charge, and the layer was put at the interface by hand. The potentials have no explicit long-range electrostatics. PET-MAD's energies favour large dipoles more than r²SCAN's do, so it probably exaggerates differences between layers. The slab's free faces can set its gap. The melt's height is fixed by an assumed volume for each oxide, which the added thickness mostly repeats.", "note": "This is one small glass. Its step scatters from glass to glass by 0.6 to 1.2 V, depending on the layer, so only the mean of many is a prediction. A state's shares are as the DFT code divides it among the atoms, and another division would give other shares.", "zero_of_the_shifts": "The blank only adds HfO₂ to HfO₂, which should shift nothing, yet its vacuum step lies 0.26 ± 0.05 V from that of the stack with no layer, for an unknown cause. So the zero of these shifts is unsure by about that much, and those from the blank were mostly more negative than the measured ones.", "threshold_shift_of_all_cells_V": {"mean": 0.095, "standard_error": 0.073, "cells": 124, "mean_from_the_stack_with_no_layer": 0.362}, "r2SCAN": {"vacuum_step_hafnia_less_silica_eV": -1.293, "slab_gap_eV": 3.244, "highest_filled_state_shares": {"Si": 0.0, "O": 0.95, "Hf": 0.04, "Al": 0.0, "W": 0.01}, "lowest_empty_state_shares": {"Si": 0.03, "O": 0.38, "Hf": 0.0, "Al": 0.01, "W": 0.58}, "threshold_shift_V": -0.79, "largest_force_left_eV_per_angstrom": 0.109, "dopants": {"Al": {"effective_coordination_number": 3.86, "oxygen_bond_angstrom": 1.747, "share_of_its_oxygens_on_Si": 0.6, "share_of_its_oxygens_on_Hf": 0.33}, "W": {"effective_coordination_number": 4.37, "oxygen_bond_angstrom": 1.827, "share_of_its_oxygens_on_Si": 0.17, "share_of_its_oxygens_on_Hf": 0.61}}, "Si_O_Si_bridges": 41, "oxygens_on_one_Si": 14, "O_O_bonds": 0}, "structure_from_the_learned_potentials": {"cell_angstrom": [10.5, 10.5, 30.0], "elements": "Si Si Si O O Si O Si O O O O O Si O Si O Si O O O Si O O Si O O O O O Si Si Si O Si Si O Si O O O O Si O Si O O O O O Si Si O O O Si Si O O O Si O O Si O O O O O O O O Hf O O O Hf O O O O O O O O O O O Hf Hf O O O O Hf O Hf Hf Hf Hf Hf O O O O Hf O Hf O Hf Hf O O O O Hf O O Hf O Hf Hf Hf O O Hf Hf O Hf Hf O O O O Hf O O O O O O O O O O Al Al O Al O W O W O O O O W O O O O O O O Al O O W O", "tags": "10000010011110101010001000001111110011000001101000111111111011110110100012221221221222211111122111212121121212221121112221122111221221211122122111111111111111111111111111", "positions_angstrom": [[4.615, 6.192, 12.078], [4.351, 6.326, 9.005], [2.448, 8.462, 8.156], [2.838, 4.144, 6.316], [7.627, 9.33, 5.458], [5.653, 1.527, 7.905], [4.942, 0.921, 9.215], [7.677, 0.293, 6.152], [6.146, 0.677, 6.586], [0.953, 4.514, 12.687], [6.145, 5.754, 12.212], [4.064, 6.43, 10.574], [8.261, 10.395, 11.819], [7.079, 5.138, 6.258], [5.112, 9.047, 14.922], [1.261, 4.443, 6.566], [2.444, 4.32, 10.392], [0.442, 7.311, 6.506], [3.053, 0.347, 10.944], [1.574, 8.473, 6.772], [0.241, 3.421, 5.764], [9.214, 2.897, 6.081], [8.252, 7.902, 12.227], [8.537, 1.519, 5.422], [8.112, 7.9, 6.088], [5.745, 7.101, 8.846], [7.882, 7.853, 7.709], [10.353, 6.924, 7.957], [0.614, 2.673, 10.386], [9.248, 2.321, 12.303], [0.03, 7.584, 9.465], [9.15, 9.043, 11.594], [9.113, 5.551, 10.898], [10.488, 6.311, 10.513], [7.291, 6.694, 8.698], [4.309, 4.074, 6.994], [7.478, 9.7, 15.329], [6.603, 8.346, 15.441], [3.362, 9.729, 8.504], [4.557, 2.524, 7.307], [8.149, 4.062, 5.697], [8.451, 0.153, 7.57], [8.473, 1.536, 8.439], [9.463, 8.682, 10.013], [3.36, 0.647, 9.359], [7.405, 5.312, 7.85], [1.458, 8.328, 9.438], [3.285, 7.091, 8.07], [7.002, 2.208, 8.508], [9.685, 7.836, 5.654], [3.82, 8.407, 14.089], [2.405, 4.216, 12.024], [7.953, 6.375, 10.125], [3.533, 5.141, 12.695], [8.955, 4.049, 10.372], [8.444, 1.05, 12.925], [9.571, 2.616, 10.772], [9.015, 1.376, 9.913], [9.396, 0.54, 14.129], [4.376, 4.826, 8.429], [10.346, 5.172, 13.704], [8.977, 5.445, 12.607], [2.901, 2.678, 12.305], [1.641, 3.359, 9.349], [0.984, 4.418, 8.185], [2.476, 1.975, 8.894], [2.854, 9.531, 13.427], [9.368, 2.627, 7.679], [6.54, 7.898, 16.961], [7.318, 6.586, 5.524], [1.026, 5.926, 5.928], [5.529, 4.662, 6.069], [1.477, 10.169, 20.532], [3.736, 6.414, 22.756], [6.223, 1.168, 24.515], [3.736, 9.914, 22.758], [5.602, 10.027, 20.329], [6.265, 6.415, 22.558], [1.018, 6.41, 22.579], [4.956, 1.333, 20.984], [6.222, 4.666, 24.512], [3.424, 1.16, 24.576], [7.694, 1.386, 16.403], [8.663, 8.162, 24.578], [0.978, 4.661, 24.535], [6.223, 8.171, 24.508], [8.992, 2.907, 22.764], [2.07, 4.657, 16.082], [8.806, 10.154, 19.991], [3.762, 6.188, 20.25], [4.948, 7.921, 20.952], [9.248, 9.871, 18.111], [4.929, 4.627, 20.971], [6.265, 9.921, 22.554], [2.275, 6.411, 24.159], [0.142, 1.602, 16.361], [6.085, 0.894, 15.068], [6.972, 3.197, 17.007], [10.11, 1.159, 23.058], [0.257, 3.496, 16.706], [7.516, 9.912, 24.143], [1.184, 3.105, 18.639], [1.02, 9.912, 22.578], [10.336, 8.747, 20.591], [10.19, 4.135, 20.737], [2.274, 2.91, 24.158], [3.19, 0.14, 16.713], [10.107, 4.659, 23.061], [7.463, 4.626, 20.451], [7.516, 6.412, 24.145], [2.274, 9.912, 24.159], [8.992, 9.91, 22.762], [1.999, 7.137, 20.029], [5.253, 10.046, 18.354], [6.267, 2.91, 22.556], [8.979, 4.809, 19.085], [2.179, 1.591, 20.638], [7.321, 8.782, 20.341], [7.515, 2.908, 24.144], [3.423, 8.161, 24.575], [4.854, 4.664, 23.039], [9.298, 0.16, 16.27], [0.43, 7.439, 18.946], [1.02, 2.906, 22.576], [3.738, 2.913, 22.76], [6.94, 6.745, 20.521], [6.202, 2.907, 20.449], [9.031, 3.287, 17.731], [4.853, 8.165, 23.037], [4.855, 1.164, 23.038], [1.505, 9.416, 18.606], [0.979, 8.163, 24.536], [8.662, 4.658, 24.576], [8.802, 6.774, 19.592], [10.108, 8.162, 23.061], [5.872, 2.936, 18.544], [3.7, 7.9, 17.573], [3.144, 5.459, 18.395], [0.979, 1.163, 24.536], [8.665, 1.158, 24.577], [3.456, 9.882, 20.017], [8.993, 6.411, 22.766], [3.422, 4.663, 24.574], [10.238, 0.927, 20.803], [0.081, 9.259, 12.315], [1.023, 7.704, 15.303], [6.082, 6.318, 17.407], [4.463, 7.582, 12.886], [0.372, 10.134, 13.757], [5.577, 6.398, 19.104], [2.976, 6.042, 16.748], [7.034, 1.502, 13.507], [1.314, 3.186, 20.408], [5.626, 2.679, 15.686], [9.995, 4.208, 14.944], [4.728, 5.817, 16.308], [0.235, 6.626, 14.222], [3.454, 9.591, 18.057], [1.337, 7.205, 16.966], [7.019, 7.083, 14.561], [0.302, 9.283, 15.296], [4.439, 1.022, 13.727], [1.418, 1.049, 13.556], [2.442, 4.48, 20.698], [2.819, 7.483, 15.008], [7.45, 6.61, 12.979], [7.376, 5.15, 17.472], [0.11, 5.524, 18.228], [2.997, 0.885, 12.738], [7.3, 0.997, 20.143]]}, "structure_after_r2SCAN": {"cell_angstrom": [10.5, 10.5, 30.0], "elements": "Si Si Si O O Si O Si O O O O O Si O Si O Si O O O Si O O Si O O O O O Si Si Si O Si Si O Si O O O O Si O Si O O O O O Si Si O O O Si Si O O O Si O O Si O O O O O O O O Hf O O O Hf O O O O O O O O O O O Hf Hf O O O O Hf O Hf Hf Hf Hf Hf O O O O Hf O Hf O Hf Hf O O O O Hf O O Hf O Hf Hf Hf O O Hf Hf O Hf Hf O O O O Hf O O O O O O O O O O Al Al O Al O W O W O O O O W O O O O O O O Al O O W O", "tags": "10000010011110101010001000001111110011000001101000111111111011110110100012221221221222211111122111212121121212221121112221122111221221211122122111111111111111111111111111", "positions_angstrom": [[4.528, 6.171, 12.08], [4.351, 6.326, 9.005], [2.448, 8.462, 8.156], [2.838, 4.144, 6.316], [7.627, 9.33, 5.458], [5.653, 1.527, 7.905], [4.936, 0.922, 9.216], [7.677, 0.293, 6.152], [6.146, 0.677, 6.586], [0.873, 4.484, 12.704], [6.067, 5.768, 12.191], [4.019, 6.427, 10.565], [8.2, 10.382, 11.781], [7.079, 5.138, 6.258], [4.942, 8.989, 14.931], [1.261, 4.443, 6.566], [2.387, 4.307, 10.414], [0.442, 7.311, 6.506], [3.011, 0.322, 10.931], [1.574, 8.473, 6.772], [0.241, 3.421, 5.764], [9.214, 2.897, 6.081], [8.186, 7.896, 12.228], [8.537, 1.519, 5.422], [8.112, 7.9, 6.088], [5.745, 7.101, 8.846], [7.882, 7.853, 7.709], [10.353, 6.924, 7.957], [0.585, 2.643, 10.378], [9.179, 2.3, 12.297], [0.027, 7.569, 9.474], [9.095, 9.028, 11.594], [9.092, 5.535, 10.888], [10.473, 6.292, 10.516], [7.291, 6.694, 8.698], [4.309, 4.074, 6.994], [7.322, 9.636, 15.314], [6.433, 8.29, 15.434], [3.362, 9.729, 8.504], [4.557, 2.524, 7.307], [8.149, 4.062, 5.697], [8.451, 0.153, 7.57], [8.473, 1.536, 8.439], [9.449, 8.658, 10.022], [3.351, 0.646, 9.356], [7.405, 5.312, 7.85], [1.453, 8.319, 9.436], [3.285, 7.091, 8.07], [7.002, 2.208, 8.508], [9.685, 7.836, 5.654], [3.646, 8.358, 14.099], [2.328, 4.181, 12.042], [7.94, 6.367, 10.123], [3.472, 5.096, 12.694], [8.944, 4.033, 10.361], [8.348, 1.034, 12.899], [9.543, 2.597, 10.774], [9.004, 1.355, 9.909], [9.253, 0.52, 14.136], [4.376, 4.826, 8.429], [10.232, 5.128, 13.698], [8.902, 5.426, 12.582], [2.797, 2.639, 12.322], [1.615, 3.348, 9.354], [0.984, 4.418, 8.185], [2.469, 1.976, 8.895], [2.699, 9.494, 13.427], [9.368, 2.627, 7.679], [6.327, 7.844, 16.951], [7.318, 6.586, 5.524], [1.026, 5.926, 5.928], [5.529, 4.662, 6.069], [1.146, 10.119, 20.558], [3.359, 6.366, 22.767], [5.846, 1.119, 24.526], [3.359, 9.865, 22.768], [5.263, 9.982, 20.351], [5.888, 6.366, 22.569], [0.641, 6.362, 22.59], [4.612, 1.295, 20.991], [5.845, 4.617, 24.523], [3.047, 1.112, 24.586], [7.493, 1.338, 16.396], [8.286, 8.113, 24.589], [0.601, 4.612, 24.546], [5.846, 8.122, 24.519], [8.615, 2.859, 22.774], [1.83, 4.615, 16.092], [8.461, 10.087, 19.991], [3.426, 6.157, 20.256], [4.59, 7.871, 20.963], [8.957, 9.79, 18.113], [4.588, 4.586, 20.967], [5.888, 9.872, 22.565], [1.898, 6.363, 24.169], [-0.084, 1.577, 16.416], [5.964, 0.837, 15.008], [6.706, 3.133, 16.995], [9.733, 1.11, 23.069], [0.008, 3.475, 16.722], [7.139, 9.864, 24.154], [0.894, 3.084, 18.665], [0.642, 9.864, 22.588], [9.991, 8.684, 20.592], [9.843, 4.072, 20.732], [1.897, 2.861, 24.169], [2.848, 0.016, 16.688], [9.73, 4.61, 23.072], [7.144, 4.571, 20.466], [7.139, 6.363, 24.156], [1.898, 9.863, 24.17], [8.615, 9.861, 22.772], [1.663, 7.098, 20.021], [4.915, 9.999, 18.373], [5.89, 2.862, 22.566], [8.643, 4.78, 19.074], [1.813, 1.539, 20.666], [6.983, 8.725, 20.388], [7.138, 2.86, 24.155], [3.046, 8.113, 24.586], [4.477, 4.615, 23.05], [9.104, 0.112, 16.286], [0.095, 7.405, 18.938], [0.643, 2.857, 22.587], [3.361, 2.864, 22.77], [6.608, 6.683, 20.549], [5.856, 2.865, 20.453], [8.756, 3.279, 17.696], [4.476, 8.117, 23.048], [4.478, 1.115, 23.049], [1.189, 9.379, 18.622], [0.602, 8.114, 24.546], [8.285, 4.61, 24.587], [8.443, 6.732, 19.57], [9.731, 8.113, 23.071], [5.613, 2.859, 18.533], [3.404, 7.826, 17.631], [2.854, 5.372, 18.417], [0.602, 1.114, 24.546], [8.288, 1.109, 24.588], [3.122, 9.843, 20.037], [8.616, 6.362, 22.777], [3.045, 4.614, 24.584], [9.872, 0.854, 20.819], [0.004, 9.257, 12.347], [0.84, 7.679, 15.301], [5.806, 6.291, 17.426], [4.31, 7.54, 12.904], [0.247, 10.134, 13.798], [5.277, 6.361, 19.108], [2.714, 5.998, 16.781], [6.921, 1.464, 13.459], [0.977, 3.155, 20.435], [5.418, 2.598, 15.629], [9.813, 4.165, 14.916], [4.466, 5.778, 16.334], [0.087, 6.587, 14.218], [3.125, 9.53, 18.072], [1.07, 7.145, 16.961], [6.9, 7.05, 14.545], [0.129, 9.261, 15.32], [4.329, 0.949, 13.677], [1.294, 1.032, 13.563], [2.091, 4.456, 20.763], [2.634, 7.453, 15.027], [7.377, 6.602, 12.963], [7.072, 5.096, 17.471], [-0.201, 5.486, 18.246], [2.868, 0.837, 12.728], [6.955, 0.932, 20.157]]}, "run_times": ["melt and quench of 2 cells with the learned potential PET-MAD, 64 runs (170 atoms): 2,884 to 5,459 s each on 4 vCPUs (AMD EPYC).", "r²SCAN relaxation, 127 runs (170 atoms): 126 to 1,342 s each on 16 vCPUs (AMD EPYC, Intel Xeon).", "HSE06 single point, 4 runs (170 atoms): 478 to 1,537 s each on 16 vCPUs (AMD EPYC, Intel Xeon)."]}